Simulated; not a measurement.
{"formula": "ScMn2B2", "space_group": "I4/mmm", "property": "Bader charges", "method": {"name": "r²SCAN, with Bader's analysis of the density", "program": "our DFT code", "known_error": "In our tests on over 100 crystals, our DFT code's and VASP's mean charges of an element differed by 0.01 e in the median, and by about 0.3 e at most, in perchlorates, where our DFT code's match a calculation with all the electrons."}, "notes": ["A Bader charge is not an oxidation state: in a salt it's usually smaller, and in an alloy it also counts how the atoms share the space.", "Our own script averages the atoms' charges, and gives any maximum of the density on a bond between two like atoms of a non-metal or metalloid to those atoms.", "Electrons between the atoms, as in an electride, count as an atom's unless the density has a maximum there.", "The remaining notes are on the crystal's structure and ground state.", "r²SCAN can give a metal moments that are too large, or that the real one lacks, and can choose the wrong order."], "structure": {"cell": {"a": 3.448, "c": 9.24}, "sites": [["Sc", "2a", 0, 0, 0], ["Mn", "4d", 0, 0.5, 0.25], ["B", "4e", 0, 0, 0.4034]], "relaxed_in": "r²SCAN", "starting_structure": "a calculated one, made by putting other elements into a structure from the Materials Project or the Crystallography Open Database and relaxing it with the learned potential PET-OMat"}, "values": {"mean_charges_e": {"Sc": 1.63, "Mn": 0.29, "B": -1.1}, "mean_basin_volumes_Å3": {"Sc": 9.6, "Mn": 11.2, "B": 11.4}}, "ground_state": {"method": "r²SCAN", "program": "our DFT code", "energy_above_hull_meV_per_atom": 53, "magnetic_order": "antiferromagnetic"}, "run_times": {"this_property": ["Our DFT code, r²SCAN single point with Bader charges (5 atoms, 1,600 k-points, spin-polarised): 51 s on 4 vCPUs (AMD EPYC)."]}}